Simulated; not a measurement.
{"formula": "Ca11Si4O18S", "space_group": "I4/mmm", "property": "Bader charges", "method": {"name": "r²SCAN, with Bader's analysis of the density", "program": "our DFT code", "known_error": "In our tests on over 100 crystals, our DFT code's and VASP's mean charges of an element differed by 0.01 e in the median, and by about 0.3 e at most, in perchlorates, where our DFT code's match a calculation with all the electrons."}, "notes": ["Sites are numbered by element in the order of the structure's list, and are given only where an element's atoms differ by 0.05 e or more.", "A Bader charge is not an oxidation state: in a salt it's usually smaller, and in an alloy it also counts how the atoms share the space.", "Our own script averages the atoms' charges, and gives any maximum of the density on a bond between two like atoms of a non-metal or metalloid to those atoms.", "The remaining notes are on the crystal's structure and ground state.", "A measured crystal that otherwise matches it is reported with a distortion to a lower symmetry, which the calculated one lacks.", "The gap in r²SCAN is typically 20 to 30% too narrow, by our tests."], "structure": {"cell": {"a": 10.425, "c": 8.829}, "sites": [["Ca", "2a", 0, 0, 0], ["Ca", "4c", 0, 0.5, 0], ["Ca", "16n", 0, 0.2492, 0.3011], ["Si", "8h", 0.2107, 0.2107, 0], ["O", "4d", 0, 0.5, 0.25], ["O", "16l", 0.1813, 0.3642, 0], ["O", "16m", 0.1446, 0.1446, 0.149], ["S", "2b", 0, 0, 0.5]], "relaxed_in": "r²SCAN", "starting_structure": "a measured one from the Crystallography Open Database"}, "values": {"mean_charges_e": {"Ca": 1.6, "Si": 3.3, "O": -1.63, "S": -1.52}, "charges_of_unlike_sites_e": {"Ca1": 1.63, "Ca2": 1.55, "Ca3": 1.6, "O1": -1.53, "O2": -1.64, "O3": -1.63}, "mean_basin_volumes_Å3": {"Ca": 12.3, "Si": 2.8, "O": 16.5, "S": 35.8}}, "ground_state": {"method": "r²SCAN", "program": "our DFT code", "energy_above_hull_meV_per_atom": 21, "magnetic_order": "none"}, "notes_on_the_results": {"notes": ["The remaining notes are on the crystal's structure and ground state.", "The crystal's relaxation began in space group I-4m2 with 34 atoms in the primitive cell, and ended within 0.03 Å of the higher symmetry of space group I4/mmm."]}, "run_times": {"this_property": ["Our DFT code, r²SCAN single point with Bader charges (34 atoms, 5×5×5 k-mesh): 15 s on 16 vCPUs (AMD EPYC)."]}}